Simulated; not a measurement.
{"formula": "Zr6PdC4", "space_group": "Cmcm", "property": "electric field gradients and quadrupole couplings", "method": {"name": "r²SCAN", "program": "our DFT code", "known_error": "In our tests on 74 crystals, 83 quadrupole couplings of various elements lay typically 10% from the measured ones, and within 25% four times in five, though small ones can be far off."}, "notes": ["The gradients are for atoms at rest. Vzz is the tensor's principal value of largest size. A coupling is the size of eQVzz/h, for the isotope's tabulated quadrupole moment Q (Stone, IAEA, INDC(NDS)-0833, 2021). A site's number counts its element's sites in the structure's order.", "The gradient at Pd is what is left of large parts that cancel. In our repeats of gradients over 0.3 × 10²¹ V/m² that passed our other checks, our DFT code's and VASP's sizes differed by over a quarter at 3 of 36 sites of Pd and 12 of 55 of Pt."], "values": {"sites": {"Zr1": {"Vzz_1e21_V_per_m2": -2.42, "asymmetry": 0.5, "isotope": "91Zr", "quadrupole_coupling_size_MHz": 10.3, "highest_NQR_line_MHz": 2.95}, "Zr2": {"Vzz_1e21_V_per_m2": -11.9, "asymmetry": 0.08, "isotope": "91Zr", "quadrupole_coupling_size_MHz": 50.4, "highest_NQR_line_MHz": 15.1}, "Zr3": {"Vzz_1e21_V_per_m2": 5.07, "asymmetry": 0.02, "isotope": "91Zr", "quadrupole_coupling_size_MHz": 21.6, "highest_NQR_line_MHz": 6.47}, "Zr4": {"Vzz_1e21_V_per_m2": 1.23, "asymmetry": 0.29, "isotope": "91Zr", "quadrupole_coupling_size_MHz": 5.24, "highest_NQR_line_MHz": 1.55}, "Pd": {"Vzz_1e21_V_per_m2": -13.8, "asymmetry": 0.38, "Vzz_axis": "along c", "isotope": "105Pd", "quadrupole_coupling_size_MHz": 221, "highest_NQR_line_MHz": 64.6}, "C1": {"Vzz_1e21_V_per_m2": 0.36, "asymmetry": 0.4}, "C2": {"Vzz_1e21_V_per_m2": -0.66, "asymmetry": 0.47}}}, "structure": {"cell": {"a": 3.368, "b": 11.197, "c": 17.746}, "sites": [["Zr", "4a", 0, 0, 0], ["Zr", "4c", 0, 0.1544, 0.25], ["Zr", "8f", 0, 0.2761, 0.5775], ["Zr", "8f", 0, 0.4597, 0.1507], ["Pd", "4c", 0, 0.8361, 0.25], ["C", "8f", 0, 0.0893, 0.1221], ["C", "8f", 0, 0.3609, 0.0395]], "relaxed_in": "r²SCAN", "starting_structure": "a calculated one from the Alexandria database"}, "ground_state": {"method": "r²SCAN", "program": "our DFT code", "energy_above_hull_meV_per_atom": 3, "magnetic_order": "none"}, "notes_on_the_results": {"notes": ["By Löwdin's projections, Pd's d orbitals hold 9.17 electrons, and dxy + dx²−y² − (dxz + dyz)/2 − dz² is −0.03, with z along the axis of Vzz. These counts move charge from anions to cations, so they compare only between sites with like neighbours, and to about 0.03 electron. A positive imbalance makes Vzz more positive, but uneven p orbitals, which aren't counted, often outweigh it.", "At Zr1, Zr2, Zr3, Zr4, C1 and C2, a coarser mesh of k-points may change the gradient by up to a quarter, or by 0.04 × 10²¹ V/m² where it is small."]}, "run_times": {"this_property": ["Our DFT code, r²SCAN single point with electric field gradients, 2 runs (22 atoms): 26 s (300 k-points) and 55 s (588 k-points) on 16 vCPUs (Intel Xeon).", "Our DFT code, r²SCAN single point (22 atoms, 300 k-points): 42 s on 16 vCPUs (Intel Xeon).", "Together these used 33 vCPU-minutes."]}}